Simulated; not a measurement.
{"formula": "Y2Pd3AuGa4", "space_group": "P-4m2", "property": "relaxed structure and formation energy", "method": {"name": "r²SCAN", "program": "dft", "known_error": "On alloys and other crystals with few anions or none in our tests, it missed measured formation enthalpies by 0.05 eV per atom and volumes by 1.5% on average. Its competing phases and elements may have used any of our builds. Put on one zero, their energies agreed within 0.13 meV per atom in nine of ten, but about one magnetic run in fifty ended in another state."}, "notes": ["A learned potential took the relaxation's first steps, and DFT finished it. No distortion of lower symmetry was looked for, except any that an order of spins or orbitals brings, so the crystal may be unstable against one.", "The values with spin–orbit coupling rest on a further run, with no atom moved. All the others leave it out.", "The hull is built from a list of measured and predicted phases of these elements, in the same method. Most of those were relaxed by a learned potential and then loosely by DFT, which in a few left the potential's cell as it was.", "In our tests the cohesive energies of 22 transition metals missed by 0.4 eV per atom on average, and a compound carries its elements' errors in proportion.", "The states at the Fermi level are averaged over about 0.1 eV.", "A label such as Pd1 counts that element's sites, in the structure's order.", "The formation energy is relative to hcp Y (ferromagnetic in r²SCAN, unlike the real metal; the moments lower that metal by about 40 meV per Y atom), fcc Pd (ferromagnetic in r²SCAN, unlike the real metal; the moments lower that metal by about 10 meV per Pd atom), fcc Au and α-Ga.", "Our list of phases has no other structure of this formula, so none was compared."], "structure": {"cell": {"a": 4.22, "c": 10.461}, "sites": [["Y", "2g", 0, 0.5, 0.2573], ["Pd", "1a", 0, 0, 0], ["Pd", "2g", 0, 0.5, 0.6319], ["Au", "1b", 0.5, 0.5, 0], ["Ga", "1c", 0.5, 0.5, 0.5], ["Ga", "1d", 0, 0, 0.5], ["Ga", "2g", 0, 0.5, 0.8632]], "relaxed_in": "r²SCAN", "before_relaxation": {"source": "a calculated one from the Alexandria database", "space_group": "P-4m2", "cell": {"a": 4.185, "c": 10.877}, "sites": [["Y", "2g", 0, 0.5, 0.2587], ["Pd", "1a", 0, 0, 0], ["Pd", "2g", 0, 0.5, 0.635], ["Au", "1b", 0.5, 0.5, 0], ["Ga", "1c", 0.5, 0.5, 0.5], ["Ga", "1d", 0, 0, 0.5], ["Ga", "2g", 0, 0.5, 0.8608]]}}, "values": {"formation_energy_eV_per_atom": -0.789, "energy_above_hull_meV_per_atom": 49, "cohesive_energy_eV_per_atom": 4.32, "band_gap_eV": 0.0, "states_at_fermi_level_per_eV_per_atom": 0.54, "unenhanced_sommerfeld_coefficient_mJ_per_K2_per_mol_of_atoms": 1.28, "density_g_per_cm3": 8.67, "volume_Å3_per_atom": 18.62, "magnetic_order": "none", "formation_energy_with_spin_orbit_eV_per_atom": -0.794, "band_gap_with_spin_orbit_eV": 0.0, "states_at_fermi_level_with_spin_orbit_per_eV_per_atom": 0.55, "dimensions_of_bonding": 3, "is_polar": false, "nearest_neighbours_Å": {"Pd–Ga": 2.42, "Au–Ga": 2.55, "Y–Pd": 3.2}, "neighbours": {"Y": "6 Pd (4 at 3.20 and 2 at 3.42 Å), 8 Ga (4 at 3.24 and 4 at 3.30 Å) and 2 Au at 3.42 Å", "Pd1": "4 Ga at 2.55 Å, 4 Au at 2.98 Å and 4 Y at 3.42 Å [distorted cuboctahedron]", "Pd2": "5 Ga (1 at 2.42 and 4 at 2.52 Å) and 4 Y at 3.20 Å", "Au": "4 Ga at 2.55 Å, 4 Pd at 2.98 Å and 4 Y at 3.42 Å [distorted cuboctahedron]", "Ga1 and Ga2": "4 Pd at 2.52 Å, 4 Ga at 2.98 Å and 4 Y at 3.30 Å [distorted cuboctahedron]", "Ga3": "3 Pd (1 at 2.42 and 2 at 2.55 Å), 2 Au at 2.55 Å and 4 Y at 3.24 Å"}, "lowest_mixture_of_other_formulas": [{"formula": "YPd6Ga4", "space_group": "P-6m2", "share_of_atoms": 0.367, "formation_energy_eV_per_atom": -0.785, "structure_is_from": "Alexandria"}, {"formula": "Y2Pd3Ga5", "space_group": "Ibam", "share_of_atoms": 0.333, "formation_energy_eV_per_atom": -0.82, "structure_is_from": "Alexandria"}, {"formula": "YAuGa", "space_group": "Imm2", "share_of_atoms": 0.3, "formation_energy_eV_per_atom": -0.921, "structure_is_by_analogy": true}], "energy_above_that_mixture_meV_per_atom": 49}, "notes_on_the_results": {"notes": ["No lower state came from starting with parallel or opposed spins."]}, "run_times": {"relaxation_and_ground_state": ["The learned potential PET-MAD, first guess at the structure, which DFT may not use (10 atoms): 10 s on 4 vCPUs (Intel Xeon).", "r²SCAN single point, 8 runs (10 atoms): from 9 s (196 k-points, light settings) to 25 s (196 k-points, spin-polarised, light settings) on 4 vCPUs (AMD EPYC), summing to 2.3 min.", "r²SCAN single point, 4 runs (20 atoms, spin-polarised, light settings): from 17 s (98 k-points) to 30 s (108 k-points) on 16 vCPUs, summing to 97 s.", "r²SCAN relaxation (10 atoms, 196 k-points, 5 steps): 24 s on 4 vCPUs (AMD EPYC).", "r²SCAN relaxation (10 atoms, 486 k-points, 5 steps): 18 s on 16 vCPUs (AMD EPYC).", "r²SCAN single point with band energies (10 atoms, 256 k-points, bands at 126 k-points): 17 s on 16 vCPUs (AMD EPYC).", "r²SCAN single point with density of states (10 atoms, 147 k-points, 1,176-point k-mesh for the density of states): 35 s on 4 vCPUs (AMD EPYC).", "r²SCAN+SOC single point with density of states (10 atoms, 147 k-points, 1,176-point k-mesh for the density of states): 36 s on 16 vCPUs (AMD EPYC).", "Together these used 59 vCPU-minutes."]}}